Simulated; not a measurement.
{"formula": "Li4La3Ge4", "space_group": "Immm", "property": "vacancy", "of": {"defect": "La vacancy", "site": ["La", "4j", 0.5, 0, 0.3668], "charge": 0}, "method": {"name": "r²SCAN supercell, relaxed in a fixed cell", "program": "dft", "known_error": "In 25 pure metals the vacancy's energy was 0.3 eV from the measured one on average and up to 1.1 eV off; no alloy or metallic compound was checked, and of magnetic compounds only two oxides, whose O vacancies were 0.3 and 0.9 eV too high."}, "notes": ["It is in a supercell of 55 atoms that repeats every 10.7 Å.", "Its cell was run without spin, so no moment was looked for.", "In the compound the chemical potential of La is at most its element's, and wherever it is lower, the vacancy costs less by as much.", "An element's sites are numbered in the order in which the structure lists them."], "values": {"formation_energy_with_its_atom_put_in_its_element_eV": 3.93, "the_same_with_no_atom_moved_eV": 4.8, "element_as": "double hcp La (space group P6_3/mmc)", "change_of_net_moment_muB": null}, "structure": {"cell": {"a": 4.52, "b": 6.971, "c": 15.028}, "sites": [["Li", "8l", 0, 0.3101, 0.3291], ["La", "2a", 0, 0, 0], ["La", "4j", 0.5, 0, 0.3668], ["Ge", "4h", 0, 0.1802, 0.5], ["Ge", "4i", 0, 0, 0.2129]], "relaxed_in": "r²SCAN", "starting_structure": "a measured one from the Crystallography Open Database"}, "ground_state": {"method": "r²SCAN", "program": "dft", "energy_above_hull_meV_per_atom": 0, "magnetic_order": "none"}, "notes_on_the_results": {"notes": ["Of the sites that DFT relaxed, the cheapest is La2.", "Relaxing moves the nearest atoms: 6 Li by 0.19 to 0.58 Å inwards; 8 Ge by 0.14 Å outwards on average. The distances that shorten by 0.4 Å or more, to under 3.6 Å, are 4 Li–Li from 3.39 to 2.93 Å and 2 Li–Li from 4.32 to 3.58 Å.", "One Ge lies 7.7 Å away, about as far as the supercell reaches, yet its bond to one Li, which is 5.3 Å from the defect, goes from 2.78 to 2.89 Å. So the distortion may be that of the defect and its copies together, and a lone one's may differ. A learned potential (PET-OMat) gave DFT its first guesses, and found no other low minimum by pushing the atoms around this vacancy. From the undistorted crystal, DFT reached the same energy. Also relaxed: La1, 1.11 eV higher (its largest move is La's 0.13 Å). That comparison is only on the relaxation's coarser k-points."]}, "run_times": {"this_property": ["The learned potential PET-OMat, relaxations of a supercell with a vacancy (54 atoms, 2 defect positions): 36 s on 16 vCPUs (AMD EPYC).", "r²SCAN relaxation in a fixed cell, 4 runs (12 k-points): from 36 s (54 atoms, 4 steps) to 1.9 min (54 atoms, 6 steps) on 16 vCPUs (Intel Xeon), summing to 4.2 min.", "r²SCAN single point, 4 runs: from 41 s (54 atoms, 12 k-points) to 2.5 min (54 atoms, 147 k-points) on 16 vCPUs, summing to 5.1 min.", "r²SCAN single point (11 atoms, 60 k-points): 16 s on 4 vCPUs (Intel Xeon).", "Together these used 2.7 vCPU-hours.", "Its runs, timed or not, include those on the perfect crystal, but not any shared ones behind its element's energy."]}}